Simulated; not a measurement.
{"formula": "Sc4Mg2Hf", "space_group": "Cmmm", "property": "magnetic moments under pressure", "method": {"name": "r²SCAN, from cells of slightly less and more volume with the shape and atoms relaxed, at 0 K", "program": "dft", "known_error": "In our tests of r²SCAN on three strongly magnetic metals, the net moment's fall with pressure was within 12% of the measured one in two of them, but three times too small in YFe₂, and in 29 crystals whose d ln m/d ln V was 1 or more, another meta-GGA found no magnetic order in half, and typically differed by a factor of two in the rest."}, "notes": ["The values leave out spin–orbit coupling.", "The remaining notes are on the crystal's structure and ground state.", "r²SCAN can give a metal moments that are too large, or that the real one lacks, and can choose the wrong order."], "caution": "Some of these results are doubtful; see the notes after them.", "structure": {"cell": {"a": 3.236, "b": 32.837, "c": 3.207}, "sites": [["Sc", "4i", 0, 0.0677, 0], ["Sc", "4j", 0, 0.3601, 0.5], ["Mg", "4i", 0, 0.2097, 0], ["Hf", "2c", 0.5, 0, 0.5]], "relaxed_in": "r²SCAN", "starting_structure": "a calculated one from the Alexandria database"}, "values": {"log_moment_slope_with_log_volume": 1.05, "hydrostatic_bulk_modulus_GPa": 50.6}, "ground_state": {"method": "r²SCAN", "program": "dft", "energy_above_hull_meV_per_atom": 108, "magnetic_order": "antiferromagnetic"}, "notes_on_the_results": {"notes": ["With 2% less and more volume (steps of 0.02 in ln V), and the shape and atoms relaxed, in the same magnetic order, the pressure changes by +1.05 and −0.98 GPa, which is a bulk modulus of 50.6 GPa. Each 1% of volume changes a by 0.31%, b by 0.28% and c by 0.40%.", "The integral of the spin density's size, which is 0.34 μB per atom, changes by −2.46% when squeezed and by +1.76% when stretched, so d ln m/d ln V is 1.05.", "A small strain leads to a lower energy, so the structure may be unstable, and these results are for it with its symmetry kept.", "The remaining notes are on the crystal's structure and ground state.", "Against the structure on which the magnetic orders were first compared, the lowest one's relaxation strains the crystal by up to 3.4%."]}, "run_times": {"this_property": ["r²SCAN relaxation in a fixed cell, 6 runs (7 atoms, 484 k-points, spin-polarised): from 42 s (1 step) to 6.3 min (3 steps) on 16 vCPUs (Intel Xeon), summing to 16 min."]}}